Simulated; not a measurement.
{"material": "amorphous SiO₂/largely crystalline HfO₂ with an oxide layer of 75% Lu and 25% Ga", "family": "dipole layers between amorphous silica and largely crystalline hafnia", "design": {"dopant": "Ga", "codopant": "Lu", "share": 75}, "added_cations_1e14_per_cm2": {"Ga": 1.81, "Lu": 5.44}, "method": "Learned potentials made this structure. NEP89 quenched the two films, and PET-MAD relaxed them, and then, with every mass set to 25 u, melted the middle of the stack at 5000 K, held it at 3200 K for 4.5 ps, cooled it to 1400 K in 9 ps and then to 100 K, and relaxed it. r²SCAN at 500 eV (PAW, Γ point, dipole correction) then relaxed it for up to 12 steps, towards 0.12 eV/Å. Atoms tagged 0 stayed where the potentials put them, and those tagged 2 moved as one body. The undoped stacks' and crystalline oxides' values were calculated beforehand in the DFT code, with the same PAW files. A threshold shift is the vacuum step of a blank, which is the same stack with a layer of HfO₂, less this stack's.", "check_against_measurements": "This method missed its check: for six elements, differences between mean shifts were 0.32 V off, where 0.25 was allowed and predicting no change gives 0.44. That supports a large change's direction, and not its size. The other quantities are unchecked. No measured shift was compared for Ga. No measured shift was compared for Lu.", "limits": "There is no silicon channel, gate metal or fixed charge, and the layer was put at the interface by hand. The potentials have no explicit long-range electrostatics. PET-MAD's energies favour large dipoles more than r²SCAN's do, so it probably exaggerates differences between layers. The slab's free faces can set its gap. The melt's height is fixed by an assumed volume for each oxide, which the added thickness mostly repeats.", "note": "This is one small glass. Its step scatters from glass to glass by 0.6 to 1.2 V, depending on the layer, so only the mean of many is a prediction. A state's shares are as the DFT code divides it among the atoms, and another division would give other shares.", "zero_of_the_shifts": "The blank only adds HfO₂ to HfO₂, which should shift nothing, yet its vacuum step lies 0.26 ± 0.05 V from that of the stack with no layer, for an unknown cause. So the zero of these shifts is unsure by about that much, and those from the blank were mostly more negative than the measured ones. This layer's mean shift is negative from the blank and positive from the stack with no layer, so the calculation doesn't show which way it moves a threshold.", "threshold_shift_of_all_cells_V": {"mean": -0.138, "standard_error": 0.07, "cells": 128, "mean_from_the_stack_with_no_layer": 0.127}, "r2SCAN": {"vacuum_step_hafnia_less_silica_eV": -1.525, "slab_gap_eV": 4.021, "highest_filled_state_shares": {"Si": 0.0, "O": 0.95, "Hf": 0.05, "Lu": 0.01, "Ga": 0.0}, "lowest_empty_state_shares": {"Si": 0.02, "O": 0.54, "Hf": 0.31, "Lu": 0.09, "Ga": 0.04}, "threshold_shift_V": -0.407, "largest_force_left_eV_per_angstrom": 0.359, "dopants": {"Ga": {"effective_coordination_number": 3.88, "oxygen_bond_angstrom": 1.833, "share_of_its_oxygens_on_Si": 1.0, "share_of_its_oxygens_on_Hf": 0.0}, "Lu": {"effective_coordination_number": 5.75, "oxygen_bond_angstrom": 2.228, "share_of_its_oxygens_on_Si": 0.41, "share_of_its_oxygens_on_Hf": 0.59}}, "Si_O_Si_bridges": 39, "oxygens_on_one_Si": 18, "O_O_bonds": 0}, "structure_from_the_learned_potentials": {"cell_angstrom": [10.5, 10.5, 29.0], "elements": "Si O O O O Si Si O O O Si O Si O O Si Si O Si Si O O O O O O O Si O O Si O O O O O O O Si O Si Si O O Si O Si O O O O Si O O O O Si O O O Si O O Si O O Si O O Si Si Si O Hf Hf O O O O O O O O Hf O Hf O O O O O Hf O Hf O Hf O O O O O Hf Hf O O Hf Hf O O O O O Hf Hf O O O O Hf Hf O O O O Hf Hf O O O O Hf Hf O O Hf Hf O Hf Hf O O O Hf O O O O O Lu O O Lu Ga O Lu O O O Lu Ga Lu O O Lu", "tags": "00000101101101110010101010110010110000110110010101101101111000011010010022122212111111222121212112212111221211122211112212211211122222211221221111111111111111111111", "positions_angstrom": [[2.89, 8.423, 5.992], [7.888, 6.806, 6.34], [8.286, 2.009, 7.318], [9.665, 8.575, 5.844], [4.387, 8.602, 5.416], [10.01, 0.842, 15.158], [6.776, 9.222, 8.873], [4.28, 3.78, 9.769], [9.797, 4.345, 13.04], [8.072, 8.752, 8.009], [0.632, 10.415, 12.648], [2.096, 5.094, 15.34], [1.938, 3.24, 7.059], [7.242, 0.117, 9.496], [5.193, 5.814, 14.645], [9.066, 3.226, 11.932], [1.843, 8.073, 8.533], [3.144, 2.26, 6.579], [6.326, 6.79, 14.0], [1.388, 6.0, 6.534], [6.016, 2.043, 10.736], [4.971, 0.527, 5.826], [10.113, 0.832, 13.512], [1.742, 9.541, 5.634], [9.324, 6.582, 11.149], [8.966, 5.626, 8.528], [0.579, 8.885, 13.116], [8.476, 5.633, 10.099], [0.643, 9.047, 7.992], [0.4, 2.81, 6.754], [10.15, 1.377, 10.415], [2.182, 4.626, 6.296], [2.61, 2.25, 10.979], [7.882, 2.814, 13.009], [7.006, 9.18, 5.581], [5.868, 2.868, 6.271], [1.496, 6.551, 8.065], [10.315, 5.756, 6.236], [2.81, 1.865, 12.568], [6.918, 6.015, 10.24], [8.16, 8.385, 6.415], [7.123, 0.85, 10.905], [6.908, 0.095, 12.269], [10.125, 0.452, 6.364], [8.85, 5.644, 6.905], [0.059, 2.677, 11.327], [0.329, 9.528, 6.454], [1.996, 8.078, 10.117], [4.987, 1.571, 8.33], [8.584, 1.62, 10.885], [2.104, 2.91, 13.538], [9.874, 1.693, 7.336], [0.241, 0.04, 11.081], [6.031, 7.297, 12.493], [2.157, 7.042, 5.556], [6.193, 8.423, 10.115], [5.865, 7.045, 10.89], [2.159, 4.88, 11.024], [7.685, 5.867, 13.851], [5.635, 9.435, 7.746], [4.702, 1.822, 6.738], [6.578, 3.609, 8.632], [3.113, 8.473, 7.609], [1.344, 7.712, 13.917], [8.883, 10.158, 15.445], [1.97, 3.516, 8.644], [2.705, 3.622, 10.096], [10.328, 1.296, 8.82], [8.047, 4.34, 6.44], [5.446, 2.742, 9.394], [7.188, 3.207, 7.162], [5.518, 9.542, 6.133], [3.592, 2.041, 21.756], [0.092, 0.57, 23.149], [0.541, 5.075, 16.718], [7.088, 2.04, 21.76], [5.337, 4.528, 23.526], [5.343, 6.969, 23.577], [5.363, 8.725, 19.816], [5.344, 9.777, 23.522], [7.174, 0.772, 17.482], [0.139, 6.594, 14.087], [8.75, 0.6, 19.637], [7.083, 9.707, 15.984], [0.437, 3.396, 17.597], [7.003, 4.41, 19.465], [0.089, 4.568, 21.569], [0.086, 7.292, 21.764], [0.097, 9.819, 21.565], [1.028, 0.584, 15.672], [1.845, 9.774, 23.52], [3.923, 5.416, 16.157], [3.589, 4.569, 21.57], [3.612, 10.078, 19.48], [0.09, 2.043, 21.763], [5.804, 7.294, 18.463], [8.945, 8.5, 19.924], [3.59, 7.289, 21.766], [8.838, 4.528, 23.524], [4.591, 7.11, 16.99], [7.094, 7.288, 21.758], [1.815, 2.054, 18.142], [9.099, 7.504, 18.273], [7.533, 6.185, 18.503], [1.844, 1.716, 23.572], [3.593, 0.57, 23.147], [3.707, 4.555, 19.382], [8.836, 6.972, 23.584], [4.463, 3.973, 17.435], [0.148, 0.989, 18.079], [8.663, 3.421, 19.873], [3.596, 9.814, 21.565], [7.09, 5.822, 23.153], [8.838, 3.158, 22.051], [7.268, 8.734, 17.82], [1.978, 0.68, 19.657], [1.908, 8.601, 19.824], [10.486, 8.891, 17.817], [7.089, 0.572, 23.152], [8.84, 8.408, 22.048], [5.241, 0.739, 19.136], [1.838, 4.524, 23.525], [8.844, 9.781, 23.517], [0.179, 6.368, 18.184], [5.551, 2.108, 17.033], [1.84, 8.405, 22.048], [5.233, 5.896, 19.666], [9.276, 2.197, 15.702], [3.259, 9.464, 17.602], [5.338, 1.721, 23.579], [5.339, 3.16, 22.051], [5.343, 8.406, 22.05], [1.834, 6.966, 23.578], [7.091, 9.818, 21.568], [0.085, 5.82, 23.154], [6.99, 10.268, 19.384], [2.213, 3.285, 19.697], [1.841, 3.158, 22.049], [3.587, 5.82, 23.156], [9.235, 5.176, 16.142], [8.838, 1.721, 23.578], [7.091, 4.566, 21.57], [0.097, 10.087, 19.477], [5.304, 3.354, 19.927], [6.662, 8.055, 14.97], [5.47, 0.312, 15.485], [2.054, 8.209, 15.299], [2.179, 0.366, 12.888], [2.979, 10.382, 15.657], [8.546, 4.146, 10.709], [4.315, 1.714, 13.001], [1.919, 7.801, 17.815], [2.716, 6.73, 11.062], [7.059, 3.358, 17.76], [1.432, 4.759, 13.18], [4.405, 6.529, 10.597], [3.437, 1.595, 16.995], [2.643, 5.703, 17.927], [8.939, 2.24, 18.06], [9.234, 6.179, 12.918], [8.085, 3.874, 14.936], [2.347, 6.874, 12.897], [6.183, 2.896, 15.334], [6.166, 1.529, 13.62]]}, "structure_after_r2SCAN": {"cell_angstrom": [10.5, 10.5, 29.0], "elements": "Si O O O O Si Si O O O Si O Si O O Si Si O Si Si O O O O O O O Si O O Si O O O O O O O Si O Si Si O O Si O Si O O O O Si O O O O Si O O O Si O O Si O O Si O O Si Si Si O Hf Hf O O O O O O O O Hf O Hf O O O O O Hf O Hf O Hf O O O O O Hf Hf O O Hf Hf O O O O O Hf Hf O O O O Hf Hf O O O O Hf Hf O O O O Hf Hf O O Hf Hf O Hf Hf O O O Hf O O O O O Lu O O Lu Ga O Lu O O O Lu Ga Lu O O Lu", "tags": "00000101101101110010101010110010110000110110010101101101111000011010010022122212111111222121212112212111221211122211112212211211122222211221221111111111111111111111", "positions_angstrom": [[2.89, 8.423, 5.992], [7.888, 6.806, 6.34], [8.286, 2.009, 7.318], [9.665, 8.575, 5.844], [4.387, 8.602, 5.416], [10.262, 0.841, 15.007], [6.776, 9.222, 8.873], [4.309, 3.814, 9.714], [9.923, 4.342, 12.98], [8.072, 8.752, 8.009], [0.529, 10.257, 12.432], [2.237, 4.992, 15.182], [1.938, 3.24, 7.059], [7.201, 0.138, 9.472], [5.345, 5.73, 14.429], [9.142, 3.24, 11.932], [1.843, 8.073, 8.533], [3.144, 2.26, 6.579], [6.474, 6.75, 13.879], [1.388, 6.0, 6.534], [5.949, 2.036, 10.788], [4.971, 0.527, 5.826], [10.174, 0.745, 13.369], [1.742, 9.541, 5.634], [9.354, 6.616, 11.121], [8.966, 5.626, 8.528], [0.507, 8.74, 12.918], [8.524, 5.64, 10.092], [0.643, 9.047, 7.992], [0.4, 2.81, 6.754], [10.058, 1.332, 10.379], [2.182, 4.626, 6.296], [2.808, 2.21, 10.949], [7.972, 2.857, 13.021], [7.006, 9.18, 5.581], [5.868, 2.868, 6.271], [1.496, 6.551, 8.065], [10.315, 5.756, 6.236], [2.752, 1.691, 12.508], [6.956, 5.973, 10.179], [8.16, 8.385, 6.415], [7.116, 0.856, 10.88], [6.955, 0.115, 12.259], [10.125, 0.452, 6.364], [8.85, 5.644, 6.905], [0.086, 2.564, 11.311], [0.329, 9.528, 6.454], [2.024, 8.081, 10.111], [4.987, 1.571, 8.33], [8.52, 1.689, 10.808], [2.072, 2.81, 13.4], [9.874, 1.693, 7.336], [-0.03, -0.117, 10.931], [6.159, 7.266, 12.396], [2.157, 7.042, 5.556], [6.214, 8.41, 10.101], [5.914, 7.004, 10.818], [2.199, 4.844, 10.969], [7.846, 5.848, 13.838], [5.635, 9.435, 7.746], [4.702, 1.822, 6.738], [6.578, 3.609, 8.632], [3.113, 8.473, 7.609], [1.428, 7.7, 13.748], [9.25, 10.085, 15.391], [1.97, 3.516, 8.644], [2.751, 3.589, 10.065], [10.328, 1.296, 8.82], [8.047, 4.34, 6.44], [5.45, 2.741, 9.387], [7.188, 3.207, 7.162], [5.518, 9.542, 6.133], [3.833, 1.775, 21.346], [0.332, 0.305, 22.739], [0.838, 4.91, 16.73], [7.328, 1.775, 21.35], [5.578, 4.262, 23.116], [5.584, 6.704, 23.166], [5.574, 8.512, 19.454], [5.584, 9.512, 23.112], [7.425, 0.696, 17.232], [0.283, 6.55, 14.02], [9.0, 0.361, 19.357], [7.376, 9.696, 15.724], [0.566, 3.172, 17.395], [7.226, 4.276, 19.076], [0.33, 4.303, 21.159], [0.327, 7.026, 21.353], [0.338, 9.554, 21.154], [1.351, 0.774, 15.422], [2.085, 9.509, 23.11], [4.104, 5.224, 15.882], [3.83, 4.304, 21.16], [3.835, 9.921, 19.105], [0.331, 1.778, 21.352], [5.993, 7.139, 18.084], [9.169, 8.241, 19.464], [3.831, 7.024, 21.356], [9.079, 4.262, 23.114], [4.609, 6.961, 16.725], [7.335, 7.022, 21.347], [1.956, 1.751, 17.728], [9.422, 7.111, 17.748], [7.691, 6.052, 18.176], [2.085, 1.451, 23.162], [3.834, 0.305, 22.737], [3.929, 4.329, 19.044], [9.077, 6.707, 23.174], [4.764, 3.87, 17.158], [0.295, 0.663, 17.675], [8.859, 3.235, 19.516], [3.837, 9.549, 21.155], [7.331, 5.556, 22.743], [9.079, 2.892, 21.641], [7.426, 8.611, 17.459], [2.155, 0.45, 19.262], [2.194, 8.387, 19.397], [10.741, 8.562, 17.348], [7.33, 0.307, 22.741], [9.08, 8.142, 21.638], [5.498, 0.529, 18.816], [2.078, 4.259, 23.114], [9.085, 9.515, 23.106], [0.527, 6.165, 18.241], [5.768, 1.99, 16.83], [2.08, 8.14, 21.638], [5.431, 5.716, 19.293], [9.473, 2.192, 15.498], [3.518, 9.407, 17.202], [5.579, 1.456, 23.169], [5.58, 2.894, 21.641], [5.584, 8.14, 21.64], [2.075, 6.701, 23.168], [7.331, 9.552, 21.158], [0.326, 5.555, 22.744], [7.258, 10.015, 19.059], [2.466, 3.014, 19.275], [2.082, 2.893, 21.639], [3.828, 5.554, 22.746], [9.51, 5.471, 16.209], [9.079, 1.455, 23.168], [7.332, 4.3, 21.159], [0.276, 9.737, 19.054], [5.582, 3.12, 19.48], [6.771, 8.024, 14.827], [5.762, 0.352, 15.271], [2.228, 8.314, 15.01], [2.073, 0.203, 12.496], [3.313, 10.432, 15.21], [8.648, 4.161, 10.7], [4.077, 1.245, 13.335], [2.251, 7.689, 17.359], [2.766, 6.692, 10.964], [7.441, 3.342, 17.272], [1.536, 4.73, 13.106], [4.457, 6.483, 10.536], [3.704, 1.529, 16.703], [2.823, 5.465, 17.647], [9.156, 1.996, 17.834], [9.369, 6.174, 12.874], [8.184, 3.886, 15.046], [2.449, 6.847, 12.78], [6.208, 2.949, 15.114], [6.104, 1.654, 13.433]]}, "run_times": ["melt and quench of 2 cells with the learned potential PET-MAD, 64 runs (164 atoms): 2,304 to 6,166 s each on 4 vCPUs (AMD EPYC, Intel Xeon).", "r²SCAN relaxation, 128 runs (164 atoms): 111 to 1,505 s each on 16 vCPUs (AMD EPYC, Intel Xeon).", "HSE06 single point, 4 runs (164 atoms): 470 to 1,416 s each on 16 vCPUs (AMD EPYC, Intel Xeon)."]}